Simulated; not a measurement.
{"formula": "Ba8Au5", "space_group": "C2/m", "property": "Mössbauer parameters", "of": {"nucleus": "197Au"}, "method": {"name": "r²SCAN", "program": "dft", "known_error": "Those of linear gold(I) were 11 to 38% too small, and those of square-planar gold(III) up to 1.9 mm/s off, most of all where the measured one is near zero."}, "notes": ["Spin–orbit coupling is left out, which can move the gradients at and beside Au. In our tests it moved some heavy elements' by next to nothing, and Bi's in Bi₂Se₃ by over half.", "The line was fitted to shifts from −1.47 to +2.45 mm/s, so one outside that range may be further off."], "caution": "Some of these results are doubtful; see the notes after them.", "values": {"sites": {"Au1": {"isomer_shift_mm_per_s": null, "quadrupole_splitting_mm_per_s": -0.33, "Vzz_1e21_V_per_m2": -2.95, "asymmetry": 0.62, "Vzz_axis": "at 63° to its shortest bond (to Ba)"}, "Au2": {"isomer_shift_mm_per_s": null, "quadrupole_splitting_mm_per_s": 0.62, "Vzz_1e21_V_per_m2": 5.32, "asymmetry": 0.79, "Vzz_axis": "at 53° to its shortest bond (to Ba)"}, "Au3": {"isomer_shift_mm_per_s": null, "quadrupole_splitting_mm_per_s": 0.25, "Vzz_1e21_V_per_m2": 2.28, "asymmetry": 0.56, "Vzz_axis": "towards a neighbouring Ba"}}}, "structure": {"cell": {"a": 15.267, "b": 9.492, "c": 11.201, "beta": 132.64}, "sites": [["Ba", "4i", 0.0303, 0, 0.3267], ["Ba", "4i", 0.468, 0, 0.667], ["Ba", "8j", 0.2123, 0.2449, 0.1651], ["Au", "2a", 0, 0, 0], ["Au", "4h", 0, 0.2509, 0.5], ["Au", "4i", 0.2546, 0, -0.0001]], "relaxed_in": "r²SCAN", "starting_structure": "a calculated one from the Alexandria database"}, "ground_state": {"method": "r²SCAN", "program": "dft", "energy_above_hull_meV_per_atom": 16, "magnetic_order": "none"}, "notes_on_the_results": {"notes": ["The parameters are for atoms at rest. Velocities are for the γ ray of 77.3 keV. The splitting has the sign of eQVzz, for the ground level's tabulated quadrupole moment Q of +547 mb (Stone, IAEA, INDC(NDS)-0833, 2021). A site's number counts its element's sites in the structure's order.", "At Au1 the isomer shift comes out as +8.41 mm/s.", "At Au1, a coarser mesh of k-points changes the quadrupole splitting by 0.04 mm/s.", "At Au2 the isomer shift comes out as +8.64 mm/s.", "At Au3 the isomer shift comes out as +8.77 mm/s.", "At Au3, a coarser mesh of k-points changes the quadrupole splitting by 0.02 mm/s.", "By Löwdin's projections in the DFT code, Au1's d orbitals hold 9.73 electrons, and dxy + dx²−y² − (dxz + dyz)/2 − dz² is 0.00, with z along the axis of Vzz; Au2's d orbitals hold 9.70 electrons, and dxy + dx²−y² − (dxz + dyz)/2 − dz² is −0.01, with z along the axis of Vzz; Au3's d orbitals hold 9.70 electrons, and dxy + dx²−y² − (dxz + dyz)/2 − dz² is 0.00, with z along the axis of Vzz. These counts move charge from anions to cations, so they compare only between sites with like neighbours, and to about 0.03 electron. A positive imbalance makes Vzz more positive, but uneven p orbitals, which aren't counted, often outweigh it.", "The isomer shift is against a source in Pt, from the density at the nucleus by a straight line that is fitted to the measured shifts of 12 sites. It misses those by nearly a fifth of their range, so the shift isn't given as a value."]}, "run_times": {"this_property": ["r²SCAN single point with electric field gradients (13 atoms, 7×7×7 k-mesh): 33 s on 16 vCPUs (Intel Xeon).", "r²SCAN single point with electric field gradients on a coarser k-mesh as a check (13 atoms, 180 k-points): 2.2 min on 4 vCPUs (Intel Xeon).", "r²SCAN single point (13 atoms, 180 k-points): 29 s on 16 vCPUs (AMD EPYC).", "Together these used 25 vCPU-minutes."]}}